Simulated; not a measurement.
{"material": "amorphous SiO₂/largely crystalline HfO₂ with an oxide layer of 75% Ta and 25% P", "family": "dipole layers between amorphous silica and largely crystalline hafnia", "design": {"dopant": "Ta", "codopant": "P", "share": 25}, "added_cations_1e14_per_cm2": {"P": 1.81, "Ta": 5.44}, "method": "Learned potentials made this structure. NEP89 quenched the two films, and PET-MAD relaxed them, and then, with every mass set to 25 u, melted the middle of the stack at 5000 K, held it at 3200 K for 4.5 ps, cooled it to 1400 K in 9 ps and then to 100 K, and relaxed it. r²SCAN at 500 eV (PAW, Γ point, dipole correction) then relaxed it for up to 12 steps, towards 0.12 eV/Å. Atoms tagged 0 stayed where the potentials put them, and those tagged 2 moved as one body. The undoped stacks' and crystalline oxides' values were calculated beforehand in the DFT code, with the same PAW files. A threshold shift is the vacuum step of a blank, which is the same stack with a layer of HfO₂, less this stack's. In trials with P alone, no chain of bonds joined the silica to the hafnia in 3 of 16 cells. The shift of such a cell is that of two separate faces with the oxide between them, and not of a bonded gate stack.", "check_against_measurements": "This method missed its check: for six elements, differences between mean shifts were 0.32 V off, where 0.25 was allowed and predicting no change gives 0.44. That supports a large change's direction, and not its size. The other quantities are unchecked.", "limits": "There is no silicon channel, gate metal or fixed charge, and the layer was put at the interface by hand. The potentials have no explicit long-range electrostatics. PET-MAD's energies favour large dipoles more than r²SCAN's do, so it probably exaggerates differences between layers. The slab's free faces can set its gap. The melt's height is fixed by an assumed volume for each oxide, which the added thickness mostly repeats.", "note": "This is one small glass. Its step scatters from glass to glass by 0.6 to 1.2 V, depending on the layer, so only the mean of many is a prediction. A state's shares are as the DFT code divides it among the atoms, and another division would give other shares.", "zero_of_the_shifts": "The blank only adds HfO₂ to HfO₂, which should shift nothing, yet its vacuum step lies 0.26 ± 0.05 V from that of the stack with no layer, for an unknown cause. So the zero of these shifts is unsure by about that much, and those from the blank were mostly more negative than the measured ones. This layer's mean shift is negative from the blank and positive from the stack with no layer, so the calculation doesn't show which way it moves a threshold.", "threshold_shift_of_all_cells_V": {"mean": -0.209, "standard_error": 0.077, "cells": 125, "mean_from_the_stack_with_no_layer": 0.042}, "r2SCAN": {"vacuum_step_hafnia_less_silica_eV": -0.281, "slab_gap_eV": 4.061, "highest_filled_state_shares": {"Si": 0.0, "O": 0.95, "Hf": 0.05, "Ta": 0.0, "P": 0.0}, "lowest_empty_state_shares": {"Si": 0.01, "O": 0.33, "Hf": 0.08, "Ta": 0.58, "P": 0.0}, "threshold_shift_V": -0.116, "largest_force_left_eV_per_angstrom": 0.089, "dopants": {"P": {"effective_coordination_number": 3.95, "oxygen_bond_angstrom": 1.542, "share_of_its_oxygens_on_Si": 0.12, "share_of_its_oxygens_on_Hf": 0.38}, "Ta": {"effective_coordination_number": 5.01, "oxygen_bond_angstrom": 1.934, "share_of_its_oxygens_on_Si": 0.22, "share_of_its_oxygens_on_Hf": 0.48}}, "Si_O_Si_bridges": 44, "oxygens_on_one_Si": 8, "O_O_bonds": 0}, "structure_from_the_learned_potentials": {"cell_angstrom": [10.5, 10.5, 31.0], "elements": "Si O O Si Si Si Si O O Si Si O Si O O O O O O Si O O Si O O O O Si O Si O Si O O O O O O Si O O O Si O Si O Si Si O Si O Si Si O O Si O O O O O O O Si O Si O O O O O O O O O O Hf O O O O O O Hf Hf O Hf Hf Hf Hf O Hf O O Hf Hf Hf O O O O O O Hf Hf O O O O O O O Hf O O Hf O O O O O Hf O Hf O O O O O O O Hf O Hf O Hf Hf O O O Hf O Hf Hf O Ta Ta O O O O O Ta O O Ta O P Ta O O O O Ta P O O O O O O O", "tags": "1110011111001010100011011001101010001010101110000111001010011011011101011112112112111111121112112111212211211121221112212111221212211211211122111111111111111111111111111111", "positions_angstrom": [[7.676, 1.68, 13.056], [4.629, 4.057, 11.154], [3.509, 7.512, 11.478], [3.596, 3.694, 6.71], [5.059, 10.08, 8.53], [8.518, 4.813, 11.649], [2.03, 7.016, 11.88], [7.88, 0.754, 11.709], [9.08, 2.535, 13.122], [1.154, 9.688, 12.371], [6.963, 6.134, 8.297], [6.933, 4.547, 8.588], [9.058, 10.288, 11.149], [4.485, 0.013, 5.319], [6.322, 2.543, 12.781], [4.47, 0.942, 7.834], [2.338, 0.167, 11.844], [0.477, 1.61, 7.977], [4.698, 9.013, 7.382], [1.615, 8.083, 7.169], [1.645, 6.73, 13.409], [10.392, 5.949, 9.369], [4.222, 6.594, 6.663], [10.063, 4.389, 11.323], [7.709, 3.663, 10.863], [10.227, 4.294, 7.319], [6.672, 10.283, 8.696], [4.717, 8.542, 11.311], [1.148, 2.446, 12.066], [5.058, 1.201, 6.316], [8.854, 2.413, 16.29], [3.952, 9.093, 5.918], [9.879, 0.105, 9.789], [4.401, 7.62, 5.382], [2.312, 8.982, 5.959], [0.42, 6.954, 7.096], [1.114, 8.322, 11.514], [8.428, 6.353, 7.595], [4.303, 3.154, 9.768], [5.656, 6.439, 7.405], [10.186, 10.339, 12.319], [4.059, 3.789, 8.257], [2.591, 1.773, 11.767], [3.167, 2.101, 10.276], [7.126, 3.197, 9.453], [4.502, 2.638, 5.866], [7.608, 0.792, 7.797], [0.862, 3.185, 7.794], [8.03, 2.126, 8.669], [7.466, 7.59, 10.706], [2.848, 0.739, 15.759], [0.692, 4.866, 10.254], [9.959, 5.845, 7.835], [2.048, 3.235, 6.694], [8.408, 8.832, 10.993], [10.395, 0.1, 8.23], [6.939, 7.451, 9.207], [1.39, 3.783, 9.22], [3.802, 5.15, 6.061], [4.583, 9.526, 10.013], [3.692, 2.327, 12.841], [8.996, 0.065, 7.368], [0.444, 4.336, 13.757], [4.945, 3.364, 12.637], [0.916, 9.347, 7.97], [0.168, 2.826, 13.324], [5.735, 2.41, 9.637], [6.042, 7.644, 11.441], [6.688, 1.162, 6.481], [1.851, 5.66, 11.025], [2.917, 7.122, 7.577], [8.292, 6.259, 10.988], [6.439, 2.836, 20.874], [4.14, 5.119, 20.901], [1.092, 8.072, 21.48], [6.828, 0.239, 25.681], [7.787, 6.249, 14.671], [8.867, 0.507, 18.051], [8.758, 6.015, 24.04], [4.025, 3.06, 19.145], [1.872, 4.76, 18.438], [10.022, 3.975, 23.299], [6.769, 3.398, 18.385], [5.586, 6.559, 21.095], [6.699, 7.58, 17.743], [3.906, 2.212, 21.638], [2.747, 1.288, 20.103], [2.774, 8.493, 20.727], [0.22, 2.339, 22.318], [5.356, 5.815, 24.55], [9.124, 7.578, 21.834], [5.633, 2.324, 22.74], [8.331, 6.608, 17.958], [3.669, 9.407, 24.508], [7.285, 9.902, 20.916], [10.422, 5.957, 22.663], [7.695, 7.593, 23.334], [6.225, 0.545, 19.794], [9.298, 10.167, 20.887], [4.51, 4.9, 17.029], [6.741, 4.817, 25.524], [0.941, 10.072, 17.148], [0.461, 7.516, 23.804], [5.588, 9.858, 24.49], [9.114, 7.114, 19.714], [6.434, 8.337, 21.848], [7.502, 2.682, 23.591], [6.374, 5.966, 22.852], [7.514, 8.476, 19.517], [3.854, 7.504, 22.18], [2.08, 2.478, 23.425], [10.161, 5.472, 20.487], [2.833, 0.55, 23.253], [6.154, 7.886, 24.66], [3.648, 8.841, 17.15], [0.505, 3.791, 19.356], [6.161, 6.573, 16.012], [6.474, 0.271, 22.873], [4.714, 4.102, 23.527], [7.414, 5.736, 20.46], [3.602, 6.547, 25.052], [3.009, 4.055, 22.416], [5.305, 6.768, 19.05], [1.744, 8.238, 17.785], [8.637, 9.273, 23.952], [9.981, 0.807, 23.396], [1.262, 0.769, 21.494], [8.993, 2.402, 25.63], [1.232, 7.074, 16.355], [1.929, 5.641, 23.018], [4.549, 1.293, 24.077], [10.438, 0.012, 19.109], [5.945, 1.197, 16.993], [8.271, 0.931, 24.511], [10.429, 8.379, 18.882], [10.327, 9.306, 22.659], [8.395, 4.058, 24.725], [1.017, 1.81, 18.981], [3.578, 10.238, 21.481], [9.476, 2.81, 20.715], [2.552, 7.674, 23.808], [1.547, 9.605, 23.556], [7.878, 3.874, 19.994], [3.722, 5.181, 18.844], [5.172, 9.668, 15.113], [5.593, 2.031, 18.801], [7.981, 0.463, 16.307], [7.945, 5.046, 13.135], [10.478, 4.449, 16.251], [1.614, 3.428, 21.019], [1.999, 9.858, 19.41], [9.621, 6.789, 14.738], [0.803, 5.848, 14.901], [4.361, 7.396, 14.348], [5.012, 4.48, 13.866], [0.896, 0.183, 15.337], [4.854, 9.322, 12.774], [5.347, 8.567, 14.067], [4.258, 0.014, 16.653], [7.425, 0.916, 14.464], [6.772, 8.032, 13.961], [7.178, 9.309, 16.775], [2.681, 5.244, 15.228], [4.459, 5.596, 15.299], [9.116, 3.867, 16.64], [9.216, 3.943, 18.242], [0.674, 1.855, 14.552], [8.014, 4.714, 16.016], [1.422, 9.495, 13.987], [2.739, 7.149, 19.197], [9.548, 10.297, 15.452], [3.962, 0.721, 18.45]]}, "structure_after_r2SCAN": {"cell_angstrom": [10.5, 10.5, 31.0], "elements": "Si O O Si Si Si Si O O Si Si O Si O O O O O O Si O O Si O O O O Si O Si O Si O O O O O O Si O O O Si O Si O Si Si O Si O Si Si O O Si O O O O O O O Si O Si O O O O O O O O O O Hf O O O O O O Hf Hf O Hf Hf Hf Hf O Hf O O Hf Hf Hf O O O O O O Hf Hf O O O O O O O Hf O O Hf O O O O O Hf O Hf O O O O O O O Hf O Hf O Hf Hf O O O Hf O Hf Hf O Ta Ta O O O O O Ta O O Ta O P Ta O O O O Ta P O O O O O O O", "tags": "1110011111001010100011011001101010001010101110000111001010011011011101011112112112111111121112112111212211211121221112212111221212211211211122111111111111111111111111111111", "positions_angstrom": [[7.795, 1.659, 13.08], [4.705, 4.049, 11.152], [3.608, 7.498, 11.473], [3.596, 3.694, 6.71], [5.059, 10.08, 8.53], [8.586, 4.801, 11.644], [2.13, 7.002, 11.857], [7.97, 0.718, 11.741], [9.199, 2.515, 13.124], [1.258, 9.67, 12.365], [6.963, 6.134, 8.297], [6.933, 4.547, 8.588], [9.138, 10.26, 11.164], [4.485, 0.013, 5.319], [6.431, 2.506, 12.779], [4.47, 0.942, 7.834], [2.425, 0.157, 11.82], [0.477, 1.61, 7.977], [4.698, 9.013, 7.382], [1.615, 8.083, 7.169], [1.79, 6.698, 13.389], [10.408, 5.955, 9.363], [4.222, 6.594, 6.663], [10.132, 4.407, 11.33], [7.778, 3.653, 10.85], [10.227, 4.294, 7.319], [6.672, 10.283, 8.696], [4.795, 8.549, 11.319], [1.234, 2.442, 12.047], [5.058, 1.201, 6.316], [9.092, 2.374, 16.298], [3.952, 9.093, 5.918], [9.915, 0.112, 9.792], [4.401, 7.62, 5.382], [2.312, 8.982, 5.959], [0.42, 6.954, 7.096], [1.21, 8.305, 11.507], [8.428, 6.353, 7.595], [4.34, 3.162, 9.764], [5.656, 6.439, 7.405], [10.282, 10.3, 12.316], [4.059, 3.789, 8.257], [2.67, 1.764, 11.756], [3.208, 2.111, 10.26], [7.148, 3.203, 9.455], [4.502, 2.638, 5.866], [7.608, 0.792, 7.797], [0.862, 3.185, 7.794], [8.03, 2.126, 8.669], [7.527, 7.581, 10.694], [3.047, 0.722, 15.783], [0.731, 4.884, 10.241], [9.959, 5.845, 7.835], [2.048, 3.235, 6.694], [8.503, 8.8, 10.979], [10.395, 0.1, 8.23], [6.959, 7.448, 9.208], [1.39, 3.783, 9.22], [3.802, 5.15, 6.061], [4.615, 9.533, 10.025], [3.796, 2.294, 12.818], [8.996, 0.065, 7.368], [0.562, 4.314, 13.752], [5.054, 3.327, 12.621], [0.916, 9.347, 7.97], [0.285, 2.801, 13.333], [5.762, 2.405, 9.632], [6.118, 7.652, 11.444], [6.688, 1.162, 6.481], [1.919, 5.674, 10.969], [2.917, 7.122, 7.577], [8.32, 6.235, 10.978], [6.729, 2.68, 20.816], [4.42, 5.035, 20.891], [1.399, 7.968, 21.461], [7.126, 0.14, 25.653], [7.982, 6.23, 14.677], [9.096, 0.46, 18.066], [9.056, 5.917, 24.013], [4.301, 3.008, 19.138], [2.144, 4.69, 18.437], [10.32, 3.876, 23.271], [7.028, 3.314, 18.368], [5.872, 6.477, 21.088], [6.961, 7.516, 17.748], [4.203, 2.104, 21.619], [2.999, 1.221, 20.094], [3.061, 8.409, 20.689], [0.507, 2.245, 22.304], [5.654, 5.717, 24.522], [9.422, 7.475, 21.808], [5.919, 2.232, 22.728], [8.601, 6.556, 17.918], [3.967, 9.308, 24.481], [7.558, 9.819, 20.902], [10.716, 5.866, 22.645], [7.993, 7.495, 23.306], [6.439, 0.379, 19.767], [9.573, 10.08, 20.875], [4.709, 4.871, 16.991], [7.038, 4.718, 25.496], [1.143, 10.006, 17.133], [0.758, 7.418, 23.776], [5.886, 9.759, 24.462], [9.391, 7.018, 19.686], [6.726, 8.244, 21.836], [7.8, 2.583, 23.563], [6.669, 5.862, 22.816], [7.79, 8.372, 19.517], [4.147, 7.417, 22.142], [2.378, 2.38, 23.397], [10.449, 5.379, 20.47], [3.13, 0.452, 23.225], [6.452, 7.787, 24.633], [3.895, 8.826, 17.137], [0.785, 3.709, 19.334], [6.384, 6.53, 16.005], [6.772, 0.172, 22.845], [5.012, 4.004, 23.499], [7.694, 5.623, 20.428], [3.9, 6.448, 25.024], [3.298, 3.963, 22.389], [5.573, 6.7, 19.049], [1.999, 8.195, 17.761], [8.935, 9.174, 23.924], [10.279, 0.708, 23.368], [1.544, 0.673, 21.479], [9.291, 2.304, 25.602], [1.469, 7.027, 16.344], [2.227, 5.543, 22.99], [4.847, 1.194, 24.049], [10.689, -0.062, 19.09], [6.209, 1.128, 17.016], [8.568, 0.833, 24.483], [10.697, 8.3, 18.875], [10.622, 9.214, 22.638], [8.692, 3.96, 24.698], [1.272, 1.729, 18.955], [3.862, 10.145, 21.45], [9.758, 2.719, 20.698], [2.85, 7.576, 23.78], [1.845, 9.507, 23.529], [8.164, 3.771, 19.966], [3.992, 5.123, 18.835], [5.4, 9.666, 15.101], [5.863, 1.957, 18.855], [8.193, 0.424, 16.326], [8.063, 5.023, 13.146], [10.723, 4.408, 16.257], [1.916, 3.302, 20.979], [2.259, 9.783, 19.394], [9.815, 6.761, 14.732], [0.992, 5.812, 14.899], [4.536, 7.39, 14.38], [5.158, 4.452, 13.83], [1.11, 0.163, 15.333], [4.965, 9.31, 12.789], [5.52, 8.556, 14.062], [4.489, 0.005, 16.644], [7.588, 0.908, 14.495], [6.937, 8.008, 13.922], [7.428, 9.248, 16.771], [2.869, 5.198, 15.177], [4.64, 5.572, 15.268], [9.357, 3.829, 16.634], [9.473, 3.901, 18.236], [0.854, 1.824, 14.526], [8.264, 4.678, 16.001], [1.58, 9.471, 13.968], [3.004, 7.081, 19.143], [9.756, 10.285, 15.448], [4.212, 0.689, 18.444]]}, "run_times": ["melt and quench of 2 cells with the learned potential PET-MAD, 64 runs (172 atoms): 3,131 to 8,071 s each on 4 vCPUs (AMD EPYC).", "r²SCAN relaxation, 128 runs (172 atoms): 114 to 1,486 s each on 16 vCPUs (AMD EPYC, Intel Xeon).", "HSE06 single point, 4 runs (172 atoms): 612 to 1,026 s each on 16 vCPUs (AMD EPYC, Intel Xeon)."]}